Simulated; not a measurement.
{"formula": "Mg4Bi3", "space_group": "I-43d", "property": "optical response and colour of a metal", "method": {"name": "r²SCAN+rVV10", "program": "dft", "known_error": "In our tests on 21 metals, its reflectance near 633 nm missed the measured one by 4 percentage points in the median, but by 19 to 28 in copper, TiN and AuAl₂, and in an earlier test by 38 in VN."}, "notes": ["The spectrum is that of independent particles, without local fields or spin–orbit coupling. The free electrons' damping isn't calculated, but taken as 0.1 eV. The transitions between bands are smeared by 0.1 eV, and their lifetimes, which would smooth peaks and dips, are left out.", "A reflectance is a flat surface's at normal incidence, and the colour is that of its mirror reflection in daylight. They and ε are means over polarisations. The film is free-standing and has that mean ε, and the sunlight is AM1.5G. The sphere is far smaller than the wavelength, and a value for a range is a mean over photon energy.", "The lowest plasmon is taken as the first energy at which ε₁ rises through zero with an ε₂ under 2, or under 5 if that zero is sharp. The strongest peak of energy loss can lie far higher. Over 8 eV ε₁ often grazes zero, so the plasmon can be many eV wide, and another zero could have counted. Its energy hasn't been tested against measurement."], "caution": "The crystal's structure or ground state is in some doubt; see the notes after the results.", "values": {"unscreened_plasma_energy_of_free_electrons_eV": 3.18, "lowest_plasmon_eV": 13.6, "interband_onset_eV": null, "reflectance_percent": {"450 nm": 55, "550 nm": 52, "633 nm": 54, "650 nm": 54}, "permittivity_at_633_nm": {"ε1": 7.3, "ε2": 26}, "interband_ε2": {"0.5 eV": 36, "0.75 eV": 21, "1 eV": 20, "1.25 eV": 14, "1.5 eV": 20, "2 eV": 25, "3 eV": 22, "5 eV": 5.6}, "colour_CIELAB": {"L*": 78, "a*": 2, "b*": -2, "C*": 3}, "sunlight_absorbed_by_an_opaque_piece_percent": 47, "daylight_through_a_10_nm_film_percent": 19, "absorption_of_a_small_sphere_in_water_um2_per_um3": {"400 to 700 nm": 10, "700 to 1350 nm": 5.0}, "mean_interband_ε2_from_800_to_2500_nm": 20}, "structure": {"cell": {"a": 8.95}, "sites": [["Mg", "16c", 0.0837, 0.0837, 0.0837], ["Bi", "12a", 0.375, 0, 0.25]], "relaxed_in": "r²SCAN+rVV10", "starting_structure": "a guess, made by putting other elements into another crystal's structure, and relaxing or resizing it with learned potentials"}, "ground_state": {"method": "r²SCAN+rVV10", "program": "dft", "energy_above_hull_meV_per_atom": 79, "magnetic_order": "none"}, "notes_on_the_results": {"notes": ["The mean ε₁ first rises through zero at 0.85 eV, but with an ε₂ of 23 that is too damped to count as a plasmon. The lowest zero that is sharp, or has little loss, is the plasmon at 13.60 eV.", "Up to 8 eV, the mean ε₂ of the transitions between bands has a local peak of 26 at 1.9 eV. It is already over 1 at 0.3 eV, the lowest energy that is looked at, so no onset is given. A clear window, in which it stays under 1 just above the plasmon, is looked for only where the plasmon lies under 5 eV.", "Between 0.5 and 5 eV, a small sphere of it in water absorbs with its most prominent peak at 1.16 eV, where its cross-section for each volume is 6.1 μm² per μm³ and ε is 5.4 + 15i. By 5 eV that cross-section has risen further, to 72. The sphere's plasmon needs ε₁ near −3.5 and a small ε₂.", "The remaining notes are on the crystal's structure and ground state.", "Spin–orbit coupling takes the ground state's density of states at the Fermi level from 0.63 to 0.43 per eV per atom. So large a change may come from a sharp peak, and is then unreliable."]}, "run_times": {"this_property": ["r²SCAN+rVV10 single point with independent-particle optics (14 atoms, 6×6×6 k-mesh, 185 bands, k·p interpolation between the k-points): 80 s on 4 vCPUs (AMD EPYC)."]}}